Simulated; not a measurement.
{"formula": "Ca3RhSn3", "space_group": "C2/m", "property": "plasma frequency and Fermi velocity", "method": {"name": "r²SCAN", "program": "The DFT code and BoltzTraP2 26.3.1", "known_error": "In our tests on 28 metals, its plasma frequencies missed the measured ones by 13% in the median and were mostly too high, most of all in the magnets Fe and FeSn, at 1.7 and 2.6 times the measured."}, "notes": ["BoltzTraP2 interpolated the bands from 431 irreducible k-points. The sums over the Fermi surface are at 300 K, without spin–orbit coupling. The plasma frequency is Drude's, unscreened. All electrons are taken to have one mean free path λ, which isn't calculated. Correlations that make electrons heavier are left out."], "values": {"plasma_frequency_eV": 2.94, "rms_fermi_velocity_1e5_m_per_s": 4.48, "resistivity_times_mean_free_path_1e-16_ohm_m2": 28.7, "lowest_plasma_frequency_eV": 1.61, "highest_plasma_frequency_eV": 4.41, "resistivity_times_mean_free_path_along_best_axis_1e-16_ohm_m2": 12.9, "resistivity_times_mean_free_path_along_worst_axis_1e-16_ohm_m2": 88.2}, "structure": {"cell": {"a": 11.281, "b": 4.629, "c": 15.22, "beta": 109.41}, "sites": [["Ca", "4i", 0.0233, 0, 0.385], ["Ca", "4i", 0.0976, 0, 0.9185], ["Ca", "4i", 0.2411, 0, 0.2372], ["Rh", "4i", 0.2575, 0, 0.6056], ["Sn", "4i", 0.3461, 0, 0.4601], ["Sn", "4i", 0.3834, 0, 0.9223], ["Sn", "4i", 0.4639, 0, 0.7586]], "relaxed_in": "r²SCAN", "starting_structure": "a calculated one from the Alexandria database"}, "ground_state": {"method": "r²SCAN", "program": "dft", "energy_above_hull_meV_per_atom": 2, "magnetic_order": "none"}, "notes_on_the_results": {"notes": ["The plasma frequency is 4.41 eV along b, 1.96 at 7° from [101] and 1.61 at 11° from [10−1], with a root mean square of 2.94. On their own k-mesh, these sums have 0.44 states per eV and atom at the Fermi level.", "The resistivity times λ is 12.9 × 10⁻¹⁶ Ω m² along b, 63.1 at 19° from [101] and 88.2 along [10−1], with a harmonic mean of 28.7."]}, "run_times": {"this_property": ["r²SCAN single point with band energies, 5 runs (14 atoms, 144 k-points): from 18 s (bands at 64 k-points) to 54 s (bands at 431 k-points) on 16 vCPUs (AMD EPYC), summing to 3.2 min.", "BoltzTraP2, band interpolation and Boltzmann transport, 3 runs (14 atoms, 7 bands): from 2 s (64 irreducible k-points) to 3 s (431 irreducible k-points) on 4 vCPUs (AMD EPYC), summing to 7 s.", "Together these used 51 vCPU-minutes."]}}